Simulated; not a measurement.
{"formula": "Zn3In2S6", "space_group": "P3m1", "property": "relaxed structure and ground state", "method": {"name": "SCAN", "program": "VASP 6.6.1", "in_general": "The crystal is relaxed with density functional theory in VASP, a plane-wave PAW code, using SCAN, a meta-GGA functional, with spin. DFT starts from a learned potential's guess (PET-MAD or PET-OMat) where that lies near the starting structure, and from the starting structure too where the guess goes far. A few collinear magnetic orders are tried wherever a moment survives, and the relaxation keeps the starting symmetry unless such an order lowers it. All this is at 0 K, for perfectly ordered crystals, without zero-point energy, spin–orbit coupling, a Hubbard U or long-range dispersion forces. VASP gives the energies, forces and stresses, and our own optimiser moves the atoms and the cell, with the stress corrected for the finite cutoff."}, "values": {"volume_Å3_per_atom": 21.4, "density_g_per_cm3": 4.36, "formation_energy_eV_per_atom": -0.78, "band_gap_eV": 0.24, "least_direct_gap_eV": 0.24, "magnetic_order": "none"}, "structure": {"cell": {"a": 3.864, "c": 18.211}, "sites": [["Zn", "1a", 0, 0, 0], ["Zn", "1a", 0, 0, 0.423], ["Zn", "1b", "1/3", "2/3", 0.5897], ["In", "1b", "1/3", "2/3", 0.1843], ["In", "1c", "2/3", "1/3", 0.7963], ["S", "1a", 0, 0, 0.2397], ["S", "1a", 0, 0, 0.5571], ["S", "1a", 0, 0, 0.877], ["S", "1b", "1/3", "2/3", 0.0462], ["S", "1b", "1/3", "2/3", 0.3864], ["S", "1b", "1/3", "2/3", 0.7241]], "relaxed_in": "SCAN", "starting_structure": "a calculated one from the Materials Project", "before_relaxation": {"space_group": "P3m1", "cell": {"a": 3.906, "c": 18.784}, "sites": [["Zn", "1a", 0, 0, 0], ["Zn", "1a", 0, 0, 0.4266], ["Zn", "1b", "1/3", "2/3", 0.5981], ["In", "1b", "1/3", "2/3", 0.1764], ["In", "1c", "2/3", "1/3", 0.8028], ["S", "1a", 0, 0, 0.2313], ["S", "1a", 0, 0, 0.5636], ["S", "1a", 0, 0, 0.8804], ["S", "1b", "1/3", "2/3", 0.0429], ["S", "1b", "1/3", "2/3", 0.3894], ["S", "1b", "1/3", "2/3", 0.7323]]}}, "notes_on_the_results": {"notes": ["Relaxed Zn₃In₂S₆: space group P3m1, 11 atoms in the primitive cell, 21.40 Å³ per atom, 4.36 g/cm³", "Neighbours: Zn1, Zn2 and Zn3 have 4 S at 2.24 to 2.45 Å [ZnS₄ tetrahedron, angles 105 to 114°]. In1 has 4 S (3 at 2.45 and 1 at 2.52 Å) [InS₄ tetrahedron, angles 104 to 114°]. In2 has 6 S (3 at 2.59 and 3 at 2.67 Å) [InS₆ octahedron, angles 85 to 97°]. S1 has 3 In at 2.45 Å. S2 has 4 Zn (3 at 2.31 and 1 at 2.44 Å). S3 and S6 have 1 Zn at 2.24 to 2.45 Å and 3 In at 2.59 to 2.67 Å. S4 has 3 Zn at 2.38 Å and 1 In at 2.52 Å. S5 has 3 Zn at 2.33 Å. The shortest Zn–Zn distance is 3.77 Å and In–In 3.86 Å.", "The strongest bonds, judged by their lengths, form layers, and the shortest contact between those is Zn–S at 3.34 Å.", "DFT ends in this structure both from the starting structure and from a learned potential's guess.", "Formation energy: −0.780 eV per atom, from hcp Zn (space group P6_3/mmc), tetragonal In (space group I4/mmm) and orthorhombic S₈ (space group Fddd).", "Magnetism: no moments survive from a start with parallel spins.", "Band gap (SCAN): 0.24 eV, direct, at Γ."]}, "run_times": {"this_calculation": ["VASP, SCAN single point, 4 runs (11 atoms): from 3.9 min (25 k-points, spin-polarised, light settings) to 4.2 min (128 k-points) on 4 vCPUs, summing to 16 min.", "The learned potential PET-OMat, finite-difference Hessian to precondition DFT's relaxation, 3 runs (11 atoms): 7 to 14 s each on 4 vCPUs, summing to 31 s.", "VASP, SCAN relaxation, 3 runs (11 atoms): from 4.7 min (144 k-points, 3 steps) to 11 min (36 k-points, 7 steps) on 16 vCPUs, summing to 26 min.", "VASP, SCAN single point with band energies (11 atoms, 144 k-points, bands at 92 k-points): 12 min on 16 vCPUs (AMD EPYC).", "Together these used 11 vCPU-hours."]}}